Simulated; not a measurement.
{"material": "amorphous La₆₀Al₂₁Hf₁₉ oxide", "nominal_atomic_percent": {"Al": 8.09, "Hf": 7.32, "La": 23.12, "O": 61.46}, "how_its_cells_were_made": "The learned potential PET-MAD-S 1.6 cooled 6 melts of about 98 atoms (starting temperature 3600 to 4400 K) at 80 to 97 K/ps, with its pressure corrected to DFT's, to 45% of their starting temperature, and then to 300 K in a few ps. VASP, in r²SCAN+rVV10 without spin, then relaxed each glass's atoms and volume at 0 K. Springs kept the hot anions from pairing. So fast a quench leaves more disorder than a real glass has, and the composition may really crystallise or unmix.", "cell": "Number 6 of 6. One cell's values scatter about the glass's.", "atoms_in_the_cell": {"Al": 8, "Hf": 7, "La": 22, "O": 59}, "structure": {"method": "A learned potential's quench, last relaxed in r²SCAN+rVV10 by our DFT code.", "cubic_cell_side_angstrom": 11.246, "positions_angstrom": {"Al": [[4.72, 3.51, 9.53], [3.78, 9.18, 9.72], [6.02, 4.34, 7.1], [9.41, 1.38, 11.06], [10.71, 9.96, 6.22], [10.75, 6.85, 9.9], [3.21, 4.81, 6.83], [7.16, 8.65, 4.4]], "Hf": [[10.63, 4.18, 1.1], [8.58, 7.01, 7.1], [8.75, 4.13, 5.58], [4.68, 4.65, 1.21], [5.79, 7.0, 9.7], [8.22, 10.79, 2.46], [10.53, 1.73, 4.22]], "La": [[5.03, 9.15, 1.27], [8.03, 4.22, 9.55], [7.68, 3.05, 2.46], [2.1, 3.87, 3.71], [1.16, 10.68, 2.58], [10.11, 1.13, 8.16], [6.93, 1.17, 6.09], [0.28, 4.29, 7.24], [1.93, 8.48, 7.21], [6.12, 0.96, 10.36], [0.7, 9.85, 10.23], [3.17, 1.53, 7.46], [1.86, 2.33, 10.84], [8.21, 9.3, 10.05], [5.64, 9.4, 7.13], [10.65, 7.29, 4.24], [1.51, 6.62, 1.43], [4.55, 0.86, 3.3], [3.14, 7.93, 3.97], [2.66, 5.98, 9.65], [5.97, 5.72, 4.27], [8.26, 6.76, 1.61]], "O": [[3.33, 4.01, 8.39], [4.67, 0.83, 5.82], [5.17, 0.14, 1.12], [9.94, 5.84, 6.04], [0.94, 7.63, 9.21], [6.63, 3.59, 5.52], [5.9, 8.0, 3.28], [10.07, 0.09, 2.96], [7.2, 7.35, 5.56], [1.38, 4.06, 1.5], [7.13, 7.9, 8.3], [8.25, 1.08, 1.08], [5.5, 9.3, 10.13], [10.07, 2.95, 2.55], [9.38, 3.25, 7.47], [10.17, 8.18, 10.88], [4.74, 5.27, 6.26], [0.14, 10.22, 7.86], [3.07, 10.26, 8.55], [3.45, 10.02, 2.97], [10.69, 2.57, 11.03], [2.82, 8.78, 11.13], [3.48, 4.13, 10.89], [9.91, 11.1, 10.31], [3.83, 8.51, 5.93], [1.43, 6.17, 4.08], [8.71, 4.55, 0.57], [2.42, 3.49, 6.01], [10.9, 3.49, 5.18], [0.34, 5.49, 10.69], [4.6, 6.51, 0.02], [5.95, 3.36, 10.94], [7.6, 5.18, 7.15], [0.74, 9.2, 5.23], [4.32, 3.13, 2.56], [8.6, 2.3, 4.66], [10.53, 6.07, 2.05], [7.41, 7.03, 10.8], [6.89, 0.73, 3.37], [3.7, 5.84, 2.6], [8.6, 8.83, 3.37], [0.94, 8.41, 2.54], [1.44, 0.27, 0.45], [7.52, 9.58, 0.99], [2.02, 6.03, 7.24], [6.44, 5.12, 2.0], [9.58, 6.25, 8.77], [7.03, 11.05, 8.24], [6.79, 10.09, 5.3], [5.83, 2.84, 8.06], [8.28, 5.15, 3.88], [8.34, 1.96, 9.79], [10.2, 0.37, 5.82], [3.99, 1.77, 9.66], [0.95, 2.14, 8.45], [5.65, 5.17, 8.94], [9.6, 8.61, 6.42], [4.03, 7.71, 8.72], [1.29, 1.5, 3.76]]}}, "density": {"method": "The volume that VASP's r²SCAN+rVV10 gave after the learned potential's quench.", "known_error": "It was 4% from the measured density (root mean square) in 45 oxide glasses and dense films.", "g_per_cm3": 6.38}, "thermal_conductivity": {"method": "Calculated by the harmonic theory of Allen and Feldman, in r²SCAN+rVV10 without spin, by our plane-wave PAW DFT code. That relaxed the cell's atoms again at its volume, to 0.003 eV/Å, and found its force constants by perturbation theory, at 500 eV and Γ. They were interpolated to 4×4×4 wavevectors, with the long-ranged forces of the Born charges. A mode's diffusivity sums its couplings to the others by the heat flux, and we gave that sum's delta function a Gaussian's standard deviation of 0.98 meV, which is four spacings of the lower half of the modes. The modes have Bose–Einstein statistics, and the structure is frozen at every temperature. Anharmonicity, the long free paths of sound waves, any electrons' heat and a film's interfaces are left out.", "known_error": "It usually reads low, and it failed its check on films. For about 55 bulk oxide glasses at room temperature, it gave a median 0.8 of the measured value, and 0.65 to 1.1 for eight in ten. About a quarter of those were measured as diffusivities, which we multiplied by our own heat capacities. For 19 oxide and nitride films the median was 0.8 too, but that range was 0.5 to 1.6, and it predicted the changes between one laboratory's films no better than assuming none. In–Zn and In–Ga–Zn oxides read 0.45 to 0.75, and no oxide of Hf or Zr could be checked. Other temperatures are nearly unchecked, and the cold values can be much lower still, as Si₃N₄'s was at 100 K.", "at_300_k_w_per_m_k": 0.784, "along_x_y_and_z_at_300_k_w_per_m_k": [0.798, 0.777, 0.777], "by_temperature_w_per_m_k": {"100 K": 0.43, "150 K": 0.573, "200 K": 0.671, "250 K": 0.738, "300 K": 0.784, "400 K": 0.84, "500 K": 0.869, "600 K": 0.887}}, "dielectric_response": {"method": "Perturbation theory in r²SCAN+rVV10 by our DFT code, on a shifted 2×2×2 mesh, with the ions' part from the harmonic modes at Γ. One soft mode can dominate that part in a cell.", "known_error": "These weren't themselves checked against measurements. In 356 oxide cells both constants were a median 2% above those of a method in VASP, whose static constant erred by about 25% against measured oxides. That one was 1.6 to 1.8 times too high for five of nine films with much La or Zr, and only 0.4 to 0.6 of the four highest measured constants, those of Nb₂O₅, SrTa₂O₆, LaLuO₃ and a bismuth borate.", "electronic_dielectric_constant": 4.06, "static_dielectric_constant": 26.6, "mean_born_charges_e": {"Al": 2.66, "Hf": 4.84, "La": 4.11, "O": -2.47}}, "run_times": ["r²SCAN+rVV10 relaxation, perturbation theory with a field and Allen–Feldman sums in our DFT code (96 atoms): 670 s on 16 vCPUs (AMD EPYC)."]}